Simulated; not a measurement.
{"formula": "TlAg2SbCl6", "space_group": "R-3", "property": "relaxed structure and formation energy", "method": {"name": "r²SCAN+rVV10", "program": "our DFT code"}, "notes": ["The values with spin–orbit coupling rest on a further run, with no atom moved. All the others leave it out. In our tests on six compounds, our DFT code and VASP differed by 0.01 eV per atom on average in the coupling's effect on the formation energy.", "The hull is built from a list of measured and predicted phases of these elements, in the same method. Most of those were relaxed by a learned potential and then loosely by DFT, which in a few left the potential's cell as it was.", "In our tests the cohesive energies of 22 transition metals missed by 0.4 eV per atom on average, and a compound carries its elements' errors in proportion.", "Without spin–orbit coupling, which lowers free atoms of Tl, Pb, Bi and Po, the cohesive energy is too high.", "The formation energy is relative to hcp Tl, fcc Ag, rhombohedral Sb and Cl₂ molecules.", "Our list of phases has no other structure of this formula, so none was compared.", "r²SCAN+rVV10 puts Cu's and Ag's filled d levels too high, so such a compound's gap is typically 1 to 2 eV too narrow, and can close.", "With spin–orbit coupling a gap in r²SCAN+rVV10 is usually too narrow, so it needn't be nearer the real one than the gap without."], "values": {"formation_energy_eV_per_atom": -0.895, "energy_above_hull_meV_per_atom": 66, "cohesive_energy_eV_per_atom": 2.83, "band_gap_eV": 2.7, "gap_is_direct": false, "least_direct_gap_eV": 2.75, "density_g_per_cm3": 4.49, "volume_Å3_per_atom": 27.89, "magnetic_order": "none", "formation_energy_with_spin_orbit_eV_per_atom": -0.871, "band_gap_with_spin_orbit_eV": 2.57, "least_direct_gap_with_spin_orbit_eV": 2.59, "dimensions_of_bonding": 3, "is_polar": false, "nearest_neighbours_Å": {"Sb–Cl": 2.66, "Ag–Cl": 2.67, "Tl–Cl": 3.14}, "neighbours": {"Tl": "6 Cl at 3.14 Å [TlCl₆ octahedron, angles 85 to 95°]", "Ag": "6 Cl (3 at 2.67 and 3 at 2.85 Å) [AgCl₆ octahedron, angles 81 to 101°]", "Sb": "6 Cl at 2.66 Å [SbCl₆ octahedron]", "Cl": "1 Sb at 2.66 Å, 2 Ag at 2.67 and 2.85 Å and 1 Tl at 3.14 Å"}, "shortest_distances_of_other_pairs_Å": {"Ag–Sb": 3.49}, "lowest_mixture_of_other_formulas": [{"formula": "AgCl", "space_group": "Fm-3m", "share_of_atoms": 0.4, "formation_energy_eV_per_atom": -0.673, "structure_is_from": "the Materials Project"}, {"formula": "Tl2SbCl5", "space_group": "P2_1/c", "share_of_atoms": 0.4, "formation_energy_eV_per_atom": -1.181, "structure_is_by_analogy": true}, {"formula": "SbCl3", "space_group": "Pnma", "share_of_atoms": 0.2, "formation_energy_eV_per_atom": -1.099, "structure_is_from": "the Materials Project"}], "energy_above_that_mixture_meV_per_atom": 66}, "structure": {"cell": {"a": 7.04, "c": 19.49}, "sites": [["Tl", "3a", 0, 0, 0], ["Ag", "6c", 0, 0, 0.3207], ["Sb", "3b", 0, 0, 0.5], ["Cl", "18f", 0.0134, 0.3868, 0.0846]], "relaxed_in": "r²SCAN+rVV10", "before_relaxation": {"source": "a calculated one from the Alexandria database", "space_group": "R3", "cell": {"a": 7.322, "c": 19.593}, "sites": [["Tl", "3a", 0, 0, 0], ["Ag", "3a", 0, 0, 0.2499], ["Ag", "3a", 0, 0, 0.6878], ["Sb", "3a", 0, 0, 0.4907], ["Cl", "9b", 0.0171, 0.6337, 0.0872], ["Cl", "9b", 0.0569, 0.3697, 0.2509]]}}, "notes_on_the_results": {"notes": ["DFT reaches this structure both by itself and after a learned potential has taken the relaxation's first steps. No distortion of lower symmetry was looked for, except any that an order of spins or orbitals brings, so the crystal may be unstable against one.", "The crystal's relaxation began in space group R3 with 10 atoms in the primitive cell, and ended within 0.03 Å of the higher symmetry of space group R-3.", "Through its 6 Cl, Tl shares edges with 6 Ag, and corners with 6 Sb. Through its 6 Cl, Ag shares a face with 1 Sb, edges with 3 Tl and 3 Ag, and corners with 3 Sb. Through its 6 Cl, Sb shares faces with 2 Ag, and corners with 6 Tl and 6 Ag.", "No moments survive from a start with parallel spins.", "The band gap is indirect, from Γ to the zone-boundary point k = (0, 0.5, 1). The least direct gap lies at the zone-boundary point k = (0, 0.5, 1). Here k is in the reciprocal axes of the conventional cell."], "on_the_method": {"known_error": "On compounds with a large volume per atom in our tests, it missed measured formation enthalpies by 0.06 eV per atom and volumes by 1.7% on average. Its competing phases and elements may have used any of our builds. Put on one zero, their energies agreed within 0.13 meV per atom in nine of ten, but about one magnetic run in fifty ended in another state."}}, "run_times": {"relaxation_and_ground_state": ["The learned potential PET-MAD, first guess at the structure, which DFT may not use (10 atoms): 13 s on 4 vCPUs (AMD EPYC).", "Our DFT code, r²SCAN+rVV10 single point, 3 runs (10 atoms): from 8 s (25 k-points) to 25 s (50 k-points, spin-polarised) on 4 vCPUs (Intel Xeon), summing to 54 s.", "Our DFT code, r²SCAN+rVV10 relaxation, 3 runs (10 atoms): from 4 s (50 k-points, 2 steps) to 9 s (50 k-points, 11 steps) on 16 vCPUs, summing to 19 s.", "Our DFT code, r²SCAN+rVV10 relaxation (10 atoms, 25 k-points, 10 steps): 37 s on 4 vCPUs (Intel Xeon).", "Our DFT code, r²SCAN+rVV10 single point with band energies, 2 runs (10 atoms, 50 k-points): 19 s (bands at 26 k-points) and 23 s (bands at 41 k-points) on 4 vCPUs (Intel Xeon).", "Our DFT code, r²SCAN+rVV10+SOC single point with band energies, 2 runs (10 atoms, 25 k-points): 5 s (bands at 8 k-points) and 13 s (with a search for the band edges over many further k-points) on 16 vCPUs.", "Together these used 20 vCPU-minutes."]}}